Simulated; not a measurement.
{"formula": "CsPuCl4", "space_group": "P2_1/c", "property": "electric field gradients and quadrupole couplings", "method": {"name": "r²SCAN+U (U = 1 eV on Pu)", "program": "dft", "known_error": "In our tests on 74 crystals, none a known magnet or with a U, 83 quadrupole couplings lay typically 10% from the measured ones, but small ones can be far off, and in four salts with nearly degenerate d orbitals Fe's Mössbauer splittings were mostly 1.6 to 3 times too large."}, "notes": ["The gradients are for atoms at rest. Vzz is the tensor's principal value of largest size. A coupling is the size of eQVzz/h, for the isotope's tabulated quadrupole moment Q (Stone, IAEA, INDC(NDS)-0833, 2021). A site's number counts its element's sites in the structure's order.", "Spin–orbit coupling is left out, which can move the gradients at and beside Pu. In our tests it moved some heavy elements' by next to nothing, and Bi's in Bi₂Se₃ by over half.", "The gradients are those of the magnetic state, whose order, uneven filling of the orbitals or slight distortion can give a site a gradient or an asymmetry that the structure's symmetry forbids. Where it makes a site's atoms differ, the largest is given. An NQR line leaves out the hyperfine field of that order, which would split it.", "The remaining notes are on the crystal's structure and ground state.", "With spin–orbit coupling a gap in r²SCAN+U is usually too narrow, so it needn't be nearer the real one than the gap without.", "r²SCAN+U can choose the wrong magnetic order, or give one to a crystal that really has none."], "caution": "Some of these results are doubtful; see the notes after them.", "structure": {"cell": {"a": 8.342, "b": 7.549, "c": 6.68, "beta": 86.51}, "sites": [["Cs", "2a", 0, 0, 0], ["Pu", "2d", 0.5, 0, 0.5], ["Cl", "4e", 0.1958, 0.0984, 0.4731], ["Cl", "4e", 0.4047, 0.6704, 0.3537]], "relaxed_in": "r²SCAN+U (U = 1 eV on Pu)", "starting_structure": "a calculated one from the Alexandria database"}, "values": {"sites": {"Cs": {"Vzz_1e21_V_per_m2": -6.0, "asymmetry": 0.63, "isotope": "133Cs", "quadrupole_coupling_size_MHz": 0.497, "highest_NQR_line_MHz": 0.102}, "Pu": {"Vzz_1e21_V_per_m2": null}, "Cl1": {"Vzz_1e21_V_per_m2": 3.4, "asymmetry": 0.41, "Vzz_axis": "towards a neighbouring Pu", "isotope": "35Cl", "quadrupole_coupling_size_MHz": 6.71, "highest_NQR_line_MHz": 3.45}, "Cl2": {"Vzz_1e21_V_per_m2": 5.24, "asymmetry": 0.69, "Vzz_axis": "at 28° to its shortest bond (to Pu)", "isotope": "35Cl", "quadrupole_coupling_size_MHz": 10.3, "highest_NQR_line_MHz": 5.57}}}, "ground_state": {"method": "r²SCAN+U", "program": "dft", "energy_above_hull_meV_per_atom": 34, "magnetic_order": "ferromagnetic", "kind_of_order_is_decided_in_this_method": false}, "notes_on_the_results": {"notes": ["In 10²¹ V/m², Vzz comes out as +34.8 (asymmetry 0.99) at Pu. That isn't given as a value, since the f shell may be partly filled, and this calculation can't be relied on for which of its orbitals are filled.", "By Löwdin's projections, Cl1's p orbital along the axis of Vzz holds 1.76 electrons, and the two across it 1.84 each on average; Cl2's p orbital along the axis of Vzz holds 1.74 electrons, and the two across it 1.83 each on average. These counts move charge from anions to cations, so they compare only between sites with like neighbours, and to about 0.03 electron. In our tests an imbalance of under 0.2 electron followed the gradient poorly.", "Where the asymmetry is near 1, Vzz's sign and axis say little.", "The remaining notes are on the crystal's structure and ground state.", "The ground state's moments on plutonium are the spins alone, without the orbital moments that spin–orbit coupling brings. The real moments on plutonium, and their order, may be quite different, or they may vanish.", "The magnetic order is undecided, since the lowest states are too close to rank with confidence.", "The electrons with a U may settle in several states, and this is the lowest that a search found in this cell."]}, "run_times": {"this_property": ["r²SCAN+U single point with electric field gradients (12 atoms, 96 k-points, spin-polarised): 17 s on 16 vCPUs (AMD EPYC).", "r²SCAN+U single point (12 atoms, 96 k-points, spin-polarised): 64 s on 16 vCPUs (Intel Xeon).", "Together these used 22 vCPU-minutes."]}}